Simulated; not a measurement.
{"formula": "Zr6FeAl2", "space_group": "P-62m", "property": "phonon-limited electrical resistivity", "method": {"name": "An attempt at harmonic phonons and their coupling to the electrons by linear response in r²SCAN, without spin–orbit coupling, and then at the Boltzmann equation, whose result our own script scales to the converged plasma energy", "program": "dft", "known_error": "In our tests it gave 0.35 to 1.6 times the measured resistivities of 37 compounds, and typically 0.85 times."}, "notes": ["The remaining notes are on the crystal's structure and ground state.", "r²SCAN puts the magnetic metals Cr, Fe and Co too low in energy beside many of their compounds, so one that has been made can seem unstable, most of all where that element is among its competing phases.", "A non-collinear magnetic order, of which none was calculated, may be lower.", "r²SCAN can give a metal moments that are too large, or that the real one lacks, and can choose the wrong order."], "caution": "Some of these results are doubtful; see the notes after them.", "values": {"resistivity_300K_microohm_cm": null}, "structure": {"cell": {"a": 7.952, "c": 3.332}, "sites": [["Zr", "3f", 0.3975, 0, 0], ["Zr", "3g", 0.7493, 0, 0.5], ["Fe", "1a", 0, 0, 0], ["Al", "2d", "1/3", "2/3", 0.5]], "relaxed_in": "r²SCAN", "starting_structure": "a measured one from the Crystallography Open Database"}, "ground_state": {"method": "r²SCAN", "program": "dft", "energy_above_hull_meV_per_atom": 40, "magnetic_order": "antiferromagnetic"}, "notes_on_the_results": {"notes": ["No value is given. The ground state has moments, which a run in PBEsol didn't keep, and this calculation is of the crystal without them.", "The run's numbers follow all the same. They may be far off.", "The DFT code relaxed the crystal again in r²SCAN, where its volume is 0.6% smaller. Linear response gave its harmonic phonons and their coupling to the electrons, on a mesh that stands for a supercell 13 Å wide. The electrons' smearing of 0.4 eV, with which the phonons were calculated, can hide a weak charge-density wave. For the sums over the Fermi surface, the phonons and their coupling were interpolated onto a much denser mesh.", "By the Boltzmann equation, phonons give a perfect crystal 99.5 μΩ cm at 300 K, as the inverse of its mean conductivity. It is 191 in the plane of a and b, and 50.9 along c.", "Carriers, in r²SCAN: a plasma energy of 3.47 eV, 1.26 states per eV per atom at the Fermi level, and a root mean square speed of 0.27 × 10⁶ m/s. The plasma energy is a root mean square over directions. It is 2.34 in the plane of a and b, and 5.01 along c. The density of states is averaged over much less than 0.1 eV, and a mean over that range differs from it.", "Scattering: λ = 1.00, and λ_tr = 1.15 with each collision counted by how much it turns the current. Half of λ_tr comes from phonons under 13.9 meV. The lifetime, by Drude's formula, is 4.09 fs.", "In μΩ cm, the resistivity is 1207 λ_tr over the square of the plasma energy in eV, times 0.97 for how fully 300 K excites the phonons, and times 0.89 for the rest: the current favours the states that scatter least, and the bands change within kT of the Fermi level. With only the temperature and the phonons' excitation changed, as in Ziman's formula, it rises by 0.356% per K at 300 K, and falls to 17.2 μΩ cm at 77 K, where that formula errs high. Half of the resistivity at 77 K comes from phonons under 12.6 meV.", "The mean free path, weighted by the current, is 1.40 nm. That is so short that a real crystal's resistivity would begin to saturate, below this value. A square wire 8 nm wide along c, the best of three directions at right angles, would have 53.8 μΩ cm, if its walls scatter every electron diffusely. Wires in other directions may differ: in our two tests on cubic metals, they gave up to 7% more in NiAl, and about twice as much in ReO₃.", "By Drude's formula, the resistivity is scaled from the plasma energy on the Fermi surface's mesh to the converged one. The mean free path isn't scaled, and its change with the mesh isn't given. With an eighth of the points on the mesh for the Fermi surface, the resistivity comes out within 1%, and the wire's differs by 1%. The density of states on the mesh for the Fermi surface is 4% above the converged one, so λ is probably about as much too high. The figure that is given for the states at the Fermi level is the converged one, and not the mesh's. The phonons' own mesh wasn't refined.", "The Fermi level lies on a narrow peak, where the density of states is 26% above its mean over about 0.2 eV either way. The smeared phonons don't feel that peak, and scattering would wash it out, so λ may be too high. Spin fluctuations are left out, and if they are strong here they would add to the resistivity."]}, "run_times": {"this_property": ["r²SCAN single point, 2 runs (9 atoms): 11 s (63 k-points) and 20 s (735 k-points) on 4 vCPUs (AMD EPYC).", "r²SCAN relaxation (9 atoms, 275 k-points, 5 steps): 31 s on 4 vCPUs (AMD EPYC).", "r²SCAN DFPT electron–phonon coupling with its ground state, Boltzmann resistivity and Eliashberg equations (9 atoms, 432 k-points, 16-point q-mesh, 5,488-point fine k- and q-mesh): 10 min on 60 vCPUs (Intel Xeon).", "Together these used 10 vCPU-hours."]}}